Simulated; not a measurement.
{"formula": "Ta2Cr2C3", "space_group": "C2/m", "property": "magnetic moments under pressure", "method": {"name": "r²SCAN, from cells of slightly less and more volume with the shape and atoms relaxed, at 0 K", "program": "dft", "known_error": "In our tests of r²SCAN on three strongly magnetic metals, the net moment's fall with pressure was within 12% of the measured one in two of them, but three times too small in YFe₂, and in 29 crystals whose d ln m/d ln V was 1 or more, another meta-GGA found no magnetic order in half, and typically differed by a factor of two in the rest."}, "notes": ["The values leave out spin–orbit coupling.", "The remaining notes are on the crystal's structure and ground state.", "r²SCAN can give a metal moments that are too large, or that the real one lacks, and can choose the wrong order."], "structure": {"cell": {"a": 10.331, "b": 3.061, "c": 5.143, "beta": 107.78}, "sites": [["Ta", "4i", 0.3868, 0, 0.1512], ["Cr", "4i", 0.1531, 0, 0.3461], ["C", "2a", 0, 0, 0], ["C", "4i", 0.2439, 0, 0.7455]], "relaxed_in": "r²SCAN", "starting_structure": "a calculated one from the Alexandria database"}, "values": {"log_moment_slope_with_log_volume": 3.69, "hydrostatic_bulk_modulus_GPa": 216}, "ground_state": {"method": "r²SCAN", "program": "dft", "energy_above_hull_meV_per_atom": 0, "magnetic_order": "antiferromagnetic"}, "notes_on_the_results": {"notes": ["With 2% less and more volume (steps of 0.02 in ln V), and the shape and atoms relaxed, in the same magnetic order, the pressure changes by +4.56 and −4.08 GPa, which is a bulk modulus of 216 GPa. Each 1% of volume changes a by 0.28%, b by 0.31% and c by 0.35%, and the angles too.", "The integral of the spin density's size, which is 0.51 μB per atom, changes by −7.43% when squeezed and by +7.35% when stretched, so d ln m/d ln V is 3.69."]}, "run_times": {"this_property": ["r²SCAN relaxation in a fixed cell, 7 runs (14 atoms, 576 k-points, spin-polarised): from 25 s (4 steps) to 42 s (5 steps) on 16 vCPUs (AMD EPYC), summing to 3.5 min."]}}